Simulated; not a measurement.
{"formula": "AuGaAl", "space_group": "P4/nmm", "property": "optical response and colour of a metal", "method": {"name": "r²SCAN", "program": "dft", "known_error": "In our tests on 21 metals, its reflectance near 633 nm missed the measured one by 4 percentage points in the median, but by 19 to 28 in copper, TiN and AuAl₂, and in an earlier test by 38 in VN."}, "notes": ["The spectrum is that of independent particles, without local fields or spin–orbit coupling. The free electrons' damping isn't calculated, but taken as 0.1 eV. The transitions between bands are smeared by 0.1 eV, and their lifetimes, which would smooth peaks and dips, are left out.", "A reflectance is a flat surface's at normal incidence, and the colour is that of its mirror reflection in daylight. They and ε are means over polarisations. The film is free-standing and has that mean ε, and the sunlight is AM1.5G. The sphere is far smaller than the wavelength, and a value for a range is a mean over photon energy. The dip is the lowest clear local minimum from 390 to 750 nm, and its place is only rough.", "r²SCAN puts the filled d bands of Au too high, so any transitions from them begin too low, in a true metal by some tenths of an eV.", "The lowest plasmon is taken as the first energy at which ε₁ rises through zero with an ε₂ under 2, or under 5 if that zero is sharp. The strongest peak of energy loss can lie far higher. Over 8 eV ε₁ often grazes zero, so the plasmon can be many eV wide, and another zero could have counted. Its energy hasn't been tested against measurement."], "structure": {"origin_choice": 2, "cell": {"a": 4.287, "c": 6.001}, "sites": [["Au", "2c", 0.25, 0.25, 0.2612], ["Ga", "2a", 0.75, 0.25, 0], ["Al", "2b", 0.75, 0.25, 0.5]], "relaxed_in": "r²SCAN", "starting_structure": "a calculated one from the Open Quantum Materials Database"}, "values": {"unscreened_plasma_energy_of_free_electrons_eV": 7.56, "least_unscreened_plasma_energy_over_polarisations_eV": 7.19, "polarisation_of_plasmon_and_onset": "none, as they are those of the mean ε", "lowest_plasmon_eV": 15.17, "interband_onset_eV": null, "reflectance_percent": {"450 nm": 56, "550 nm": 46, "633 nm": 57, "650 nm": 61}, "permittivity_at_633_nm": {"ε1": -5.6, "ε2": 9.9}, "dip_in_reflectance": {"wavelength_nm": 530, "reflectance_percent": 45}, "interband_ε2": {"0.5 eV": 47, "0.75 eV": 25, "1 eV": 18, "1.25 eV": 14, "1.5 eV": 9.9, "2 eV": 9.5, "3 eV": 19, "5 eV": 5.7}, "plasmonic_quality_−ε1/ε2_at_633_nm": 0.57, "colour_CIELAB": {"L*": 75, "a*": 10, "b*": -7, "C*": 12}, "sunlight_absorbed_by_an_opaque_piece_percent": 29, "daylight_through_a_10_nm_film_percent": 35, "width_of_hyperbolic_range_eV": 0.0, "absorption_of_a_small_sphere_in_water_um2_per_um3": {"400 to 700 nm": 17, "700 to 1350 nm": 3.7}, "mean_interband_ε2_from_800_to_2500_nm": 20}, "ground_state": {"method": "r²SCAN", "program": "dft", "energy_above_hull_meV_per_atom": 0, "magnetic_order": "none"}, "notes_on_the_results": {"notes": ["The free electrons' plasma energy is 7.56 eV (7.7 across c and 7.2 along c). The mean ε₁ first rises through zero at 2.30 eV, but with an ε₂ of 12 that is too damped to count as a plasmon. The lowest zero that is sharp, or has little loss, is the plasmon at 15.17 eV.", "Up to 8 eV, the mean ε₂ of the transitions between bands has a local peak of 20 at 2.8 eV. It is already over 1 at 0.3 eV, the lowest energy that is looked at, so no onset is given. A clear window, in which it stays under 1 just above the plasmon, is looked for only where the plasmon lies under 5 eV.", "Between 0.5 and 5 eV, a small sphere of it in water absorbs with its most prominent peak at 2.03 eV, where its cross-section for each volume is 22 μm² per μm³ and ε is −3.5 + 7.6i for the polarisation that absorbs most. By 5 eV that cross-section has risen further, to 93. The sphere's plasmon needs ε₁ near −3.5 and a small ε₂.", "From 2.50 eV to 2.84 eV, ε₁ is negative for one polarisation and positive for another, and that is the widest of several such stretches. But to count as hyperbolic it has to be larger in size than ε₂ in both, and no such range is 0.05 eV wide. Within that stretch it comes nearest at 2.70 eV, where ε is −3.2 + 19i across c and 3.9 + 22i along c."]}, "run_times": {"this_property": ["r²SCAN single point with independent-particle optics (6 atoms, 490 k-points, 33 empty bands): 17 min on 4 vCPUs (Intel Xeon)."]}}